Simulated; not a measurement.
{"material": "amorphous Y₂Zn₂O₅ on GaN", "family": "amorphous insulators on GaN and silicon carbide", "design": {"channel": "GaN", "host": "Zn", "guest": "Y", "share": 0.5, "nitrogen": 0}, "what": "one periodic stack of amorphous Y₂Zn₂O₅ and GaN(0001), with two interfaces", "formula": "Ga120Y26Zn26H18N120O74", "method": "Quenched from the melt with the learned potential PET-MAD, and partly relaxed in r²SCAN with the channel's inner planes held. The barriers use this stack's line-up, HSE06 edges for the channel, and dielectric-dependent PBE0 edges for the vibrating glass. The channel is two mirrored halves, whose backs are capped with hydrogen and face each other across a gap.", "check_against_measurements": {"summary": "Barriers for holes were compared with 18 photoemission values from three groups, mostly of simple oxides on GaN. A change of insulator within one group's values was 0.63 eV off, against 1.03 eV for predicting no change, but among the metal oxides alone it was hardly better than predicting no change. Barriers for electrons failed the same check (1.6 eV off, no better than no change), and oxynitrides, the interface's own dipole and the other properties are unchecked.", "properties": {"barrier for holes": {"bar": "missed, with an error in a change of 0.63 eV, where 0.5 was allowed and predicting no change gives 1.03", "least_change_taken_as_resolved": "0.65 eV"}}, "failed": {"barrier for electrons": "an error in a change of 1.63 eV, against a bar of 0.50 and 1.60 for predicting no change"}}, "known_limit": "Against 12 measured cases on GaN and SiC, ten of this method's conduction edges were within about 0.8 eV, as often high as low. MgO's was about 3 eV too low, and that of an oxide of Al and Ti 1.5 eV too high. So a change in the barrier for electrons between insulators was no better than predicting none.", "caveats": ["By our own rule, a cell is partly crystallised if its cations' strongest Bragg peak is over half a perfect crystal's. Glassy ones have 0.15 to 0.4 of it, and some lie between.", "The hybrid's gaps of these glasses can miss those of real films by about 2 eV either way. Silica's is 9.9 eV against a measured 8.9 (Afanas'ev and Stesmans, 2000), and MgO's barriers on GaN are 2.3 eV for holes and 0.1 for electrons, against a measured 1.2 and 2.8 (Supardan and colleagues, 2019)."], "against_photoemission": "This very pair wasn't compared. In the check's ZnO on GaN, the barrier for holes is 0.71 eV below one group's measured value. This design may miss by another amount.", "quench_ps": 14.1, "partly_crystallised": false, "strongest_bragg_peak_of_the_cations": 0.3, "barriers_ev": {"electrons": 0.565, "holes": 0.817}, "r2scan_gap_at_one_k_point_ev": 2.236, "largest_force_left_ev_angstrom": 0.293, "structure_from_learned_potential": {"lattice_angstrom": [[9.567, 5.524, 0.0], [-9.567, 5.524, 0.0], [0.0, 0.0, 46.623]], "sites_fractional": [["Ga", 0.0023, 0.4977, 0.6032], ["Ga", 0.163, 0.8334, 0.603], ["Ga", 0.0021, 0.0013, 0.6027], ["Ga", 0.1708, 0.3365, 0.6003], ["Ga", 0.3355, 0.6689, 0.6021], ["Ga", 0.3309, 0.1665, 0.6027], ["Ga", 0.5, 0.501, 0.6014], ["Ga", 0.6651, 0.8342, 0.6002], ["Ga", 0.4974, 0.9989, 0.6002], ["Ga", 0.6656, 0.3313, 0.604], ["Ga", 0.8316, 0.6672, 0.6005], ["Ga", 0.8333, 0.1686, 0.6003], ["N", 0.1661, 0.6673, 0.5891], ["N", 0.3293, 0.9992, 0.5885], ["N", 0.1661, 0.1665, 0.5882], ["N", 0.3351, 0.5032, 0.5875], ["N", 0.4989, 0.8337, 0.5872], ["N", 0.5002, 0.3323, 0.5889], ["N", 0.6656, 0.6671, 0.5874], ["N", 0.8355, 0.0009, 0.5881], ["N", 0.6653, 0.1676, 0.588], ["N", 0.8336, 0.4979, 0.5897], ["N", 0.9992, 0.835, 0.5882], ["N", 0.0021, 0.3346, 0.5877], ["Ga", 0.1665, 0.6669, 0.5468], ["Ga", 0.3323, 0.9999, 0.5464], ["Ga", 0.1666, 0.1663, 0.5462], ["Ga", 0.3339, 0.5009, 0.5459], ["Ga", 0.4995, 0.833, 0.5456], ["Ga", 0.5003, 0.3329, 0.5467], ["Ga", 0.6664, 0.6665, 0.5457], ["Ga", 0.8342, 0.0001, 0.5461], ["Ga", 0.6664, 0.1673, 0.5461], ["Ga", 0.8333, 0.499, 0.5468], ["Ga", 0.0004, 0.8341, 0.5462], ["Ga", 0.0005, 0.3341, 0.5459], ["N", 0.0, 0.5, 0.5324], ["N", 0.1667, 0.8333, 0.5324], ["N", 0.0, 0.0, 0.5324], ["N", 0.1667, 0.3333, 0.5324], ["N", 0.3333, 0.6667, 0.5324], ["N", 0.3333, 0.1667, 0.5324], ["N", 0.5, 0.5, 0.5324], ["N", 0.6667, 0.8333, 0.5324], ["N", 0.5, 0.0, 0.5324], ["N", 0.6667, 0.3333, 0.5324], ["N", 0.8333, 0.6667, 0.5324], ["N", 0.8333, 0.1667, 0.5324], ["Ga", 0.0, 0.5, 0.4904], ["Ga", 0.1667, 0.8333, 0.4904], ["Ga", 0.0, 0.0, 0.4904], ["Ga", 0.1667, 0.3333, 0.4904], ["Ga", 0.3333, 0.6667, 0.4904], ["Ga", 0.3333, 0.1667, 0.4904], ["Ga", 0.5, 0.5, 0.4904], ["Ga", 0.6667, 0.8333, 0.4904], ["Ga", 0.5, 0.0, 0.4904], ["Ga", 0.6667, 0.3333, 0.4904], ["Ga", 0.8333, 0.6667, 0.4904], ["Ga", 0.8333, 0.1667, 0.4904], ["N", 0.1667, 0.6667, 0.4767], ["N", 0.3333, 1.0, 0.4767], ["N", 0.1667, 0.1667, 0.4767], ["N", 0.3333, 0.5, 0.4767], ["N", 0.5, 0.8333, 0.4767], ["N", 0.5, 0.3333, 0.4767], ["N", 0.6667, 0.6667, 0.4767], ["N", 0.8333, 1.0, 0.4767], ["N", 0.6667, 0.1667, 0.4767], ["N", 0.8333, 0.5, 0.4767], ["N", 0.0, 0.8333, 0.4767], ["N", 1.0, 0.3333, 0.4767], ["Ga", 0.1667, 0.6667, 0.4347], ["Ga", 0.3333, 1.0, 0.4347], ["Ga", 0.1667, 0.1667, 0.4347], ["Ga", 0.3333, 0.5, 0.4347], ["Ga", 0.5, 0.8333, 0.4347], ["Ga", 0.5, 0.3333, 0.4347], ["Ga", 0.6667, 0.6667, 0.4347], ["Ga", 0.8333, 1.0, 0.4347], ["Ga", 0.6667, 0.1667, 0.4347], ["Ga", 0.8333, 0.5, 0.4347], ["Ga", 0.0, 0.8333, 0.4347], ["Ga", 1.0, 0.3333, 0.4347], ["N", 0.0, 0.5, 0.421], ["N", 0.1667, 0.8333, 0.421], ["N", 0.0, 0.0, 0.421], ["N", 0.1667, 0.3333, 0.421], ["N", 0.3333, 0.6667, 0.421], ["N", 0.3333, 0.1667, 0.421], ["N", 0.5, 0.5, 0.421], ["N", 0.6667, 0.8333, 0.421], ["N", 0.5, 0.0, 0.421], ["N", 0.6667, 0.3333, 0.421], ["N", 0.8333, 0.6667, 0.421], ["N", 0.8333, 0.1667, 0.421], ["Ga", 0.0, 0.5, 0.379], ["Ga", 0.1667, 0.8333, 0.379], ["Ga", 0.0, 0.0, 0.379], ["Ga", 0.1667, 0.3333, 0.379], ["Ga", 0.3333, 0.6667, 0.379], ["Ga", 0.3333, 0.1667, 0.379], ["Ga", 0.5, 0.5, 0.379], ["Ga", 0.6667, 0.8333, 0.379], ["Ga", 0.5, 0.0, 0.379], ["Ga", 0.6667, 0.3333, 0.379], ["Ga", 0.8333, 0.6667, 0.379], ["Ga", 0.8333, 0.1667, 0.379], ["N", 0.1667, 0.6667, 0.3652], ["N", 0.3333, 1.0, 0.3652], ["N", 0.1667, 0.1667, 0.3652], ["N", 0.3333, 0.5, 0.3652], ["N", 0.5, 0.8333, 0.3652], ["N", 0.5, 0.3333, 0.3652], ["N", 0.6667, 0.6667, 0.3652], ["N", 0.8333, 1.0, 0.3652], ["N", 0.6667, 0.1667, 0.3652], ["N", 0.8333, 0.5, 0.3652], ["N", 0.0, 0.8333, 0.3652], ["N", 1.0, 0.3333, 0.3652], ["H", 0.3333, 1.0, 0.3434], ["H", 0.1667, 0.1667, 0.3434], ["H", 0.3333, 0.5, 0.3434], ["H", 0.5, 0.8333, 0.3434], ["H", 0.6667, 0.6667, 0.3434], ["H", 0.6667, 0.1667, 0.3434], ["H", 0.8333, 0.5, 0.3434], ["H", 0.0, 0.8333, 0.3434], ["H", 1.0, 0.3333, 0.3434], ["Ga", 0.9953, 0.4983, 0.0006], ["Ga", 0.1684, 0.8355, 0.9999], ["Ga", 0.9983, 0.9993, 0.9971], ["Ga", 0.1653, 0.3328, 0.9991], ["Ga", 0.3349, 0.6664, 0.9978], ["Ga", 0.3351, 0.1674, 0.9998], ["Ga", 0.496, 0.4981, 0.0011], ["Ga", 0.6639, 0.8249, 0.9991], ["Ga", 0.5043, 0.9992, 0.0006], ["Ga", 0.6664, 0.3361, 0.0024], ["Ga", 0.8342, 0.6648, 0.999], ["Ga", 0.8319, 0.1659, 0.0001], ["N", 0.1672, 0.6663, 0.0128], ["N", 0.337, 0.0016, 0.0133], ["N", 0.1656, 0.1653, 0.0122], ["N", 0.3293, 0.4988, 0.0138], ["N", 0.5004, 0.8304, 0.0133], ["N", 0.4974, 0.3324, 0.0146], ["N", 0.6669, 0.6628, 0.0135], ["N", 0.8302, 0.9966, 0.0125], ["N", 0.6673, 0.1678, 0.0142], ["N", 0.8333, 0.5018, 0.015], ["N", 0.0001, 0.8351, 0.0129], ["N", 0.999, 0.3319, 0.0134], ["Ga", 0.1674, 0.6668, 0.055], ["Ga", 0.3338, 0.0002, 0.0554], ["Ga", 0.1662, 0.1662, 0.0549], ["Ga", 0.3325, 0.5001, 0.0554], ["Ga", 0.5, 0.8323, 0.0553], ["Ga", 0.4993, 0.3331, 0.0561], ["Ga", 0.6672, 0.6664, 0.0554], ["Ga", 0.8331, 0.9992, 0.0549], ["Ga", 0.667, 0.1667, 0.056], ["Ga", 0.8339, 0.5011, 0.0562], ["Ga", 1.0, 0.8339, 0.0549], ["Ga", 0.0002, 0.3332, 0.0555], ["N", 0.0, 0.5, 0.0694], ["N", 0.1667, 0.8333, 0.0694], ["N", 0.0, 0.0, 0.0694], ["N", 0.1667, 0.3333, 0.0694], ["N", 0.3333, 0.6667, 0.0694], ["N", 0.3333, 0.1667, 0.0694], ["N", 0.5, 0.5, 0.0694], ["N", 0.6667, 0.8333, 0.0694], ["N", 0.5, 0.0, 0.0694], ["N", 0.6667, 0.3333, 0.0694], ["N", 0.8333, 0.6667, 0.0694], ["N", 0.8333, 0.1667, 0.0694], ["Ga", 0.0, 0.5, 0.1114], ["Ga", 0.1667, 0.8333, 0.1114], ["Ga", 0.0, 0.0, 0.1114], ["Ga", 0.1667, 0.3333, 0.1114], ["Ga", 0.3333, 0.6667, 0.1114], ["Ga", 0.3333, 0.1667, 0.1114], ["Ga", 0.5, 0.5, 0.1114], ["Ga", 0.6667, 0.8333, 0.1114], ["Ga", 0.5, 0.0, 0.1114], ["Ga", 0.6667, 0.3333, 0.1114], ["Ga", 0.8333, 0.6667, 0.1114], ["Ga", 0.8333, 0.1667, 0.1114], ["N", 0.1667, 0.6667, 0.1251], ["N", 0.3333, 1.0, 0.1251], ["N", 0.1667, 0.1667, 0.1251], ["N", 0.3333, 0.5, 0.1251], ["N", 0.5, 0.8333, 0.1251], ["N", 0.5, 0.3333, 0.1251], ["N", 0.6667, 0.6667, 0.1251], ["N", 0.8333, 1.0, 0.1251], ["N", 0.6667, 0.1667, 0.1251], ["N", 0.8333, 0.5, 0.1251], ["N", 0.0, 0.8333, 0.1251], ["N", 1.0, 0.3333, 0.1251], ["Ga", 0.1667, 0.6667, 0.1671], ["Ga", 0.3333, 1.0, 0.1671], ["Ga", 0.1667, 0.1667, 0.1671], ["Ga", 0.3333, 0.5, 0.1671], ["Ga", 0.5, 0.8333, 0.1671], ["Ga", 0.5, 0.3333, 0.1671], ["Ga", 0.6667, 0.6667, 0.1671], ["Ga", 0.8333, 1.0, 0.1671], ["Ga", 0.6667, 0.1667, 0.1671], ["Ga", 0.8333, 0.5, 0.1671], ["Ga", 0.0, 0.8333, 0.1671], ["Ga", 1.0, 0.3333, 0.1671], ["N", 0.0, 0.5, 0.1808], ["N", 0.1667, 0.8333, 0.1808], ["N", 0.0, 0.0, 0.1808], ["N", 0.1667, 0.3333, 0.1808], ["N", 0.3333, 0.6667, 0.1808], ["N", 0.3333, 0.1667, 0.1808], ["N", 0.5, 0.5, 0.1808], ["N", 0.6667, 0.8333, 0.1808], ["N", 0.5, 0.0, 0.1808], ["N", 0.6667, 0.3333, 0.1808], ["N", 0.8333, 0.6667, 0.1808], ["N", 0.8333, 0.1667, 0.1808], ["Ga", 0.0, 0.5, 0.2228], ["Ga", 0.1667, 0.8333, 0.2228], ["Ga", 0.0, 0.0, 0.2228], ["Ga", 0.1667, 0.3333, 0.2228], ["Ga", 0.3333, 0.6667, 0.2228], ["Ga", 0.3333, 0.1667, 0.2228], ["Ga", 0.5, 0.5, 0.2228], ["Ga", 0.6667, 0.8333, 0.2228], ["Ga", 0.5, 0.0, 0.2228], ["Ga", 0.6667, 0.3333, 0.2228], ["Ga", 0.8333, 0.6667, 0.2228], ["Ga", 0.8333, 0.1667, 0.2228], ["N", 0.1667, 0.6667, 0.2366], ["N", 0.3333, 1.0, 0.2366], ["N", 0.1667, 0.1667, 0.2366], ["N", 0.3333, 0.5, 0.2366], ["N", 0.5, 0.8333, 0.2366], ["N", 0.5, 0.3333, 0.2366], ["N", 0.6667, 0.6667, 0.2366], ["N", 0.8333, 1.0, 0.2366], ["N", 0.6667, 0.1667, 0.2366], ["N", 0.8333, 0.5, 0.2366], ["N", 0.0, 0.8333, 0.2366], ["N", 1.0, 0.3333, 0.2366], ["H", 0.3333, 1.0, 0.2584], ["H", 0.1667, 0.1667, 0.2584], ["H", 0.3333, 0.5, 0.2584], ["H", 0.5, 0.8333, 0.2584], ["H", 0.6667, 0.6667, 0.2584], ["H", 0.6667, 0.1667, 0.2584], ["H", 0.8333, 0.5, 0.2584], ["H", 0.0, 0.8333, 0.2584], ["H", 1.0, 0.3333, 0.2584], ["O", 0.6563, 0.1649, 0.8534], ["Zn", 0.5226, 0.2405, 0.7827], ["O", 0.296, 0.5104, 0.6935], ["O", 0.5202, 0.9983, 0.9605], ["O", 0.275, 0.7454, 0.822], ["Y", 0.7627, 0.2884, 0.9322], ["O", 0.4544, 0.4009, 0.9085], ["Y", 0.9813, 0.1646, 0.9281], ["O", 0.3177, 0.2676, 0.6998], ["O", 0.2987, 0.5504, 0.8983], ["Y", 0.8164, 0.2946, 0.7665], ["O", 0.758, 0.4553, 0.8801], ["O", 0.8506, 0.6748, 0.9592], ["O", 0.0568, 0.852, 0.713], ["Y", 0.0618, 0.7021, 0.8162], ["Y", 0.3206, 0.6652, 0.7302], ["Y", 0.2906, 0.3684, 0.8711], ["O", 0.1058, 0.6565, 0.9105], ["O", 0.7816, 0.9937, 0.9119], ["Y", 0.528, 0.0293, 0.7245], ["O", 0.9601, 0.3443, 0.909], ["O", 0.1285, 0.1946, 0.8466], ["Zn", 0.0058, 0.1793, 0.6536], ["Zn", 0.0191, 0.6833, 0.9454], ["Zn", 0.7029, 0.6925, 0.7233], ["O", 0.3258, 0.1673, 0.6427], ["Y", 0.9649, 0.6213, 0.7261], ["Zn", 0.9739, 0.1456, 0.8225], ["Y", 0.4889, 0.6216, 0.9275], ["O", 0.748, 0.8352, 0.6922], ["Zn", 0.1839, 0.5035, 0.6605], ["O", 0.8197, 0.1639, 0.96], ["Zn", 0.8006, 0.657, 0.874], ["O", 0.5904, 0.5352, 0.6932], ["Y", 0.1716, 0.325, 0.7218], ["O", 0.013, 0.4927, 0.6437], ["O", 0.9618, 0.8298, 0.8926], ["O", 0.1646, 0.6742, 0.7015], ["Zn", 0.6658, 0.9731, 0.9454], ["O", 0.829, 0.6739, 0.6402], ["O", 0.9277, 0.3978, 0.7284], ["O", 0.1803, 0.3392, 0.6403], ["O", 0.0381, 0.0479, 0.7949], ["O", 0.8355, 0.1732, 0.6397], ["Zn", 0.4572, 0.6997, 0.8262], ["O", 0.9749, 0.7242, 0.7741], ["Zn", 0.8336, 0.8382, 0.6565], ["Zn", 0.5369, 0.3681, 0.9431], ["Y", 0.1743, 0.0374, 0.6866], ["O", 0.342, 0.6732, 0.642], ["Zn", 0.6641, 0.0068, 0.656], ["O", 0.0342, 0.5575, 0.8529], ["Zn", 0.547, 0.3114, 0.8814], ["O", 0.7025, 0.3764, 0.7985], ["Y", 0.8395, 0.0364, 0.7151], ["O", 0.2335, 0.4761, 0.7623], ["O", 0.1676, 0.1856, 0.9049], ["O", 0.1451, 0.8267, 0.6432], ["O", 0.8085, 0.859, 0.7503], ["O", 0.3424, 0.656, 0.9583], ["O", 0.5773, 0.6502, 0.7979], ["O", 0.5995, 0.2373, 0.7434], ["Y", 0.5254, 0.3763, 0.7268], ["Y", 0.7406, 0.5931, 0.7889], ["O", 0.6702, 0.7001, 0.8965], ["O", 0.0058, 0.0071, 0.6445], ["Zn", 0.486, 0.155, 0.6578], ["O", 0.5557, 0.8894, 0.811], ["O", 0.9927, 0.4838, 0.7961], ["O", 0.6722, 0.3543, 0.9633], ["O", 0.8479, 0.6795, 0.8314], ["Y", 0.8411, 0.8239, 0.931], ["Zn", 0.9292, 0.8865, 0.8287], ["Zn", 0.3481, 0.3452, 0.6605], ["O", 0.4241, 0.8553, 0.757], ["Zn", 0.697, 0.0429, 0.8315], ["O", 0.3522, 0.1756, 0.9592], ["O", 0.4754, 0.4839, 0.962], ["O", 0.1796, 0.8476, 0.9604], ["Zn", 0.2831, 0.2819, 0.9387], ["O", 0.8534, 0.5329, 0.6859], ["O", 0.7243, 0.0646, 0.7503], ["Y", 0.024, 0.9297, 0.7557], ["O", 0.4172, 0.3375, 0.7697], ["O", 0.8509, 0.2066, 0.8096], ["O", 0.1269, 0.9268, 0.8345], ["Zn", 0.9901, 0.6567, 0.6586], ["O", 0.3062, 0.5103, 0.8321], ["O", 0.1534, 0.3283, 0.9583], ["Y", 0.6212, 0.8439, 0.7702], ["O", 0.7339, 0.5499, 0.7428], ["Y", 0.3601, 0.0036, 0.9364], ["Zn", 0.6915, 0.8747, 0.8777], ["Zn", 0.6828, 0.5036, 0.6615], ["O", 0.9829, 0.0068, 0.9576], ["O", 0.37, 0.0623, 0.7921], ["O", 0.3914, 0.2465, 0.8543], ["Zn", 0.9523, 0.5077, 0.8901], ["O", 0.6588, 0.3232, 0.6451], ["O", 0.3064, 0.9384, 0.8896], ["O", 0.6633, 0.841, 0.6398], ["Y", 0.5182, 0.6727, 0.6739], ["O", 0.6542, 0.8008, 0.9587], ["O", 0.4697, 0.824, 0.6976], ["Zn", 0.1706, 0.5, 0.8036], ["O", 0.5015, 0.5037, 0.6408], ["O", 0.8151, 0.9575, 0.8437], ["O", 0.5542, 0.1769, 0.9102], ["Y", 0.1519, 0.0052, 0.8782], ["O", 0.4991, 0.8428, 0.8743], ["O", 0.4925, 0.9945, 0.64], ["O", 0.3776, 0.0374, 0.6916], ["O", 0.6992, 0.1092, 0.6919], ["O", 0.5144, 0.6519, 0.74], ["O", 0.0622, 0.0967, 0.7245], ["Y", 0.264, 0.7126, 0.8734], ["Zn", 0.4211, 0.5141, 0.7743], ["Y", 0.3122, 0.8264, 0.6695], ["O", 0.9963, 0.247, 0.6909], ["Y", 0.8534, 0.3318, 0.6798], ["O", 0.9775, 0.4944, 0.9611], ["Zn", 0.5121, 0.0321, 0.8778], ["Y", 0.2546, 0.1456, 0.8148], ["Zn", 0.3938, 0.9056, 0.7975], ["Y", 0.8241, 0.3661, 0.8359], ["Y", 0.153, 0.5135, 0.9358]]}, "structure_after_r2scan": {"lattice_angstrom": [[9.567, 5.524, 0.0], [-9.567, 5.524, 0.0], [0.0, 0.0, 46.623]], "sites_fractional": [["Ga", 0.0025, 0.4983, 0.6033], ["Ga", 0.1632, 0.8339, 0.6034], ["Ga", 0.0024, 0.0019, 0.6029], ["Ga", 0.171, 0.3372, 0.6005], ["Ga", 0.3355, 0.6698, 0.6025], ["Ga", 0.331, 0.167, 0.6029], ["Ga", 0.5001, 0.5017, 0.6018], ["Ga", 0.6647, 0.8345, 0.6006], ["Ga", 0.4972, 0.9992, 0.6006], ["Ga", 0.665, 0.3317, 0.6043], ["Ga", 0.8316, 0.6682, 0.6006], ["Ga", 0.8332, 0.169, 0.6005], ["N", 0.1663, 0.6681, 0.5892], ["N", 0.3294, 0.9996, 0.5887], ["N", 0.1663, 0.1671, 0.5883], ["N", 0.3355, 0.5042, 0.5877], ["N", 0.4988, 0.8344, 0.5873], ["N", 0.5002, 0.3331, 0.589], ["N", 0.6655, 0.6678, 0.5875], ["N", 0.8356, 0.0013, 0.5883], ["N", 0.665, 0.168, 0.5881], ["N", 0.8335, 0.4986, 0.5898], ["N", 0.9997, 0.8357, 0.5883], ["N", 0.0022, 0.3351, 0.5878], ["Ga", 0.1667, 0.667, 0.5469], ["Ga", 0.3323, 0.9999, 0.5466], ["Ga", 0.1666, 0.1664, 0.5463], ["Ga", 0.334, 0.5011, 0.5461], ["Ga", 0.4995, 0.8332, 0.5458], ["Ga", 0.5003, 0.3332, 0.5468], ["Ga", 0.6662, 0.6667, 0.5459], ["Ga", 0.8342, 0.0002, 0.5463], ["Ga", 0.6663, 0.1674, 0.5462], ["Ga", 0.8332, 0.499, 0.547], ["Ga", 0.0005, 0.8342, 0.5463], ["Ga", 0.0006, 0.3342, 0.546], ["N", 0.0, 0.5, 0.5324], ["N", 0.1667, 0.8333, 0.5324], ["N", 0.0, 0.0, 0.5324], ["N", 0.1667, 0.3333, 0.5324], ["N", 0.3333, 0.6667, 0.5324], ["N", 0.3333, 0.1667, 0.5324], ["N", 0.5, 0.5, 0.5324], ["N", 0.6667, 0.8333, 0.5324], ["N", 0.5, 0.0, 0.5324], ["N", 0.6667, 0.3333, 0.5324], ["N", 0.8333, 0.6667, 0.5324], ["N", 0.8333, 0.1667, 0.5324], ["Ga", 0.0, 0.5, 0.4904], ["Ga", 0.1667, 0.8333, 0.4904], ["Ga", 0.0, 0.0, 0.4904], ["Ga", 0.1667, 0.3333, 0.4904], ["Ga", 0.3333, 0.6667, 0.4904], ["Ga", 0.3333, 0.1667, 0.4904], ["Ga", 0.5, 0.5, 0.4904], ["Ga", 0.6667, 0.8333, 0.4904], ["Ga", 0.5, 0.0, 0.4904], ["Ga", 0.6667, 0.3333, 0.4904], ["Ga", 0.8333, 0.6667, 0.4904], ["Ga", 0.8333, 0.1667, 0.4904], ["N", 0.1667, 0.6667, 0.4767], ["N", 0.3333, 1.0, 0.4767], ["N", 0.1667, 0.1667, 0.4767], ["N", 0.3333, 0.5, 0.4767], ["N", 0.5, 0.8333, 0.4767], ["N", 0.5, 0.3333, 0.4767], ["N", 0.6667, 0.6667, 0.4767], ["N", 0.8333, 1.0, 0.4767], ["N", 0.6667, 0.1667, 0.4767], ["N", 0.8333, 0.5, 0.4767], ["N", 0.0, 0.8333, 0.4767], ["N", 1.0, 0.3333, 0.4767], ["Ga", 0.1667, 0.6667, 0.4347], ["Ga", 0.3333, 1.0, 0.4347], ["Ga", 0.1667, 0.1667, 0.4347], ["Ga", 0.3333, 0.5, 0.4347], ["Ga", 0.5, 0.8333, 0.4347], ["Ga", 0.5, 0.3333, 0.4347], ["Ga", 0.6667, 0.6667, 0.4347], ["Ga", 0.8333, 1.0, 0.4347], ["Ga", 0.6667, 0.1667, 0.4347], ["Ga", 0.8333, 0.5, 0.4347], ["Ga", 0.0, 0.8333, 0.4347], ["Ga", 1.0, 0.3333, 0.4347], ["N", 0.0, 0.5, 0.421], ["N", 0.1667, 0.8333, 0.421], ["N", 0.0, 0.0, 0.421], ["N", 0.1667, 0.3333, 0.421], ["N", 0.3333, 0.6667, 0.421], ["N", 0.3333, 0.1667, 0.421], ["N", 0.5, 0.5, 0.421], ["N", 0.6667, 0.8333, 0.421], ["N", 0.5, 0.0, 0.421], ["N", 0.6667, 0.3333, 0.421], ["N", 0.8333, 0.6667, 0.421], ["N", 0.8333, 0.1667, 0.421], ["Ga", 0.0, 0.5, 0.379], ["Ga", 0.1667, 0.8333, 0.379], ["Ga", 0.0, 0.0, 0.379], ["Ga", 0.1667, 0.3333, 0.379], ["Ga", 0.3333, 0.6667, 0.379], ["Ga", 0.3333, 0.1667, 0.379], ["Ga", 0.5, 0.5, 0.379], ["Ga", 0.6667, 0.8333, 0.379], ["Ga", 0.5, 0.0, 0.379], ["Ga", 0.6667, 0.3333, 0.379], ["Ga", 0.8333, 0.6667, 0.379], ["Ga", 0.8333, 0.1667, 0.379], ["N", 0.1667, 0.6667, 0.3652], ["N", 0.3333, 1.0, 0.3652], ["N", 0.1667, 0.1667, 0.3652], ["N", 0.3333, 0.5, 0.3652], ["N", 0.5, 0.8333, 0.3652], ["N", 0.5, 0.3333, 0.3652], ["N", 0.6667, 0.6667, 0.3652], ["N", 0.8333, 1.0, 0.3652], ["N", 0.6667, 0.1667, 0.3652], ["N", 0.8333, 0.5, 0.3652], ["N", 0.0, 0.8333, 0.3652], ["N", 1.0, 0.3333, 0.3652], ["H", 0.3333, 1.0, 0.3434], ["H", 0.1667, 0.1667, 0.3434], ["H", 0.3333, 0.5, 0.3434], ["H", 0.5, 0.8333, 0.3434], ["H", 0.6667, 0.6667, 0.3434], ["H", 0.6667, 0.1667, 0.3434], ["H", 0.8333, 0.5, 0.3434], ["H", 0.0, 0.8333, 0.3434], ["H", 1.0, 0.3333, 0.3434], ["Ga", 0.9965, 0.4984, 0.0006], ["Ga", 0.1688, 0.835, 0.0001], ["Ga", 0.999, 0.9992, 0.9971], ["Ga", 0.1674, 0.3321, 0.9985], ["Ga", 0.3359, 0.6662, 0.9981], ["Ga", 0.335, 0.1673, 0.9994], ["Ga", 0.4982, 0.4986, 0.0014], ["Ga", 0.6649, 0.8246, 0.9995], ["Ga", 0.5056, 0.9987, 0.0015], ["Ga", 0.6673, 0.3354, 0.0026], ["Ga", 0.8354, 0.6648, 0.9993], ["Ga", 0.8331, 0.1665, 1.0], ["N", 0.1683, 0.6663, 0.013], ["N", 0.3379, 0.0018, 0.0132], ["N", 0.1663, 0.1649, 0.0122], ["N", 0.3302, 0.4981, 0.0137], ["N", 0.5014, 0.8295, 0.0137], ["N", 0.4978, 0.3315, 0.0146], ["N", 0.6687, 0.6632, 0.0139], ["N", 0.8312, 0.997, 0.0125], ["N", 0.669, 0.1678, 0.0145], ["N", 0.8343, 0.5015, 0.015], ["N", 0.0011, 0.8354, 0.0131], ["N", 0.0012, 0.3319, 0.013], ["Ga", 0.1674, 0.6667, 0.055], ["Ga", 0.3339, 0.0006, 0.0554], ["Ga", 0.1663, 0.1663, 0.0548], ["Ga", 0.3322, 0.4998, 0.0553], ["Ga", 0.4999, 0.832, 0.0555], ["Ga", 0.4992, 0.3329, 0.056], ["Ga", 0.6675, 0.6665, 0.0556], ["Ga", 0.8332, 0.9994, 0.0548], ["Ga", 0.6673, 0.1668, 0.0561], ["Ga", 0.8339, 0.5011, 0.0562], ["Ga", 0.9999, 0.834, 0.055], ["Ga", 0.0005, 0.3332, 0.0552], ["N", 0.0, 0.5, 0.0694], ["N", 0.1667, 0.8333, 0.0694], ["N", 0.0, 0.0, 0.0694], ["N", 0.1667, 0.3333, 0.0694], ["N", 0.3333, 0.6667, 0.0694], ["N", 0.3333, 0.1667, 0.0694], ["N", 0.5, 0.5, 0.0694], ["N", 0.6667, 0.8333, 0.0694], ["N", 0.5, 0.0, 0.0694], ["N", 0.6667, 0.3333, 0.0694], ["N", 0.8333, 0.6667, 0.0694], ["N", 0.8333, 0.1667, 0.0694], ["Ga", 0.0, 0.5, 0.1114], ["Ga", 0.1667, 0.8333, 0.1114], ["Ga", 0.0, 0.0, 0.1114], ["Ga", 0.1667, 0.3333, 0.1114], ["Ga", 0.3333, 0.6667, 0.1114], ["Ga", 0.3333, 0.1667, 0.1114], ["Ga", 0.5, 0.5, 0.1114], ["Ga", 0.6667, 0.8333, 0.1114], ["Ga", 0.5, 0.0, 0.1114], ["Ga", 0.6667, 0.3333, 0.1114], ["Ga", 0.8333, 0.6667, 0.1114], ["Ga", 0.8333, 0.1667, 0.1114], ["N", 0.1667, 0.6667, 0.1251], ["N", 0.3333, 1.0, 0.1251], ["N", 0.1667, 0.1667, 0.1251], ["N", 0.3333, 0.5, 0.1251], ["N", 0.5, 0.8333, 0.1251], ["N", 0.5, 0.3333, 0.1251], ["N", 0.6667, 0.6667, 0.1251], ["N", 0.8333, 1.0, 0.1251], ["N", 0.6667, 0.1667, 0.1251], ["N", 0.8333, 0.5, 0.1251], ["N", 0.0, 0.8333, 0.1251], ["N", 1.0, 0.3333, 0.1251], ["Ga", 0.1667, 0.6667, 0.1671], ["Ga", 0.3333, 1.0, 0.1671], ["Ga", 0.1667, 0.1667, 0.1671], ["Ga", 0.3333, 0.5, 0.1671], ["Ga", 0.5, 0.8333, 0.1671], ["Ga", 0.5, 0.3333, 0.1671], ["Ga", 0.6667, 0.6667, 0.1671], ["Ga", 0.8333, 1.0, 0.1671], ["Ga", 0.6667, 0.1667, 0.1671], ["Ga", 0.8333, 0.5, 0.1671], ["Ga", 0.0, 0.8333, 0.1671], ["Ga", 1.0, 0.3333, 0.1671], ["N", 0.0, 0.5, 0.1808], ["N", 0.1667, 0.8333, 0.1808], ["N", 0.0, 0.0, 0.1808], ["N", 0.1667, 0.3333, 0.1808], ["N", 0.3333, 0.6667, 0.1808], ["N", 0.3333, 0.1667, 0.1808], ["N", 0.5, 0.5, 0.1808], ["N", 0.6667, 0.8333, 0.1808], ["N", 0.5, 0.0, 0.1808], ["N", 0.6667, 0.3333, 0.1808], ["N", 0.8333, 0.6667, 0.1808], ["N", 0.8333, 0.1667, 0.1808], ["Ga", 0.0, 0.5, 0.2228], ["Ga", 0.1667, 0.8333, 0.2228], ["Ga", 0.0, 0.0, 0.2228], ["Ga", 0.1667, 0.3333, 0.2228], ["Ga", 0.3333, 0.6667, 0.2228], ["Ga", 0.3333, 0.1667, 0.2228], ["Ga", 0.5, 0.5, 0.2228], ["Ga", 0.6667, 0.8333, 0.2228], ["Ga", 0.5, 0.0, 0.2228], ["Ga", 0.6667, 0.3333, 0.2228], ["Ga", 0.8333, 0.6667, 0.2228], ["Ga", 0.8333, 0.1667, 0.2228], ["N", 0.1667, 0.6667, 0.2366], ["N", 0.3333, 1.0, 0.2366], ["N", 0.1667, 0.1667, 0.2366], ["N", 0.3333, 0.5, 0.2366], ["N", 0.5, 0.8333, 0.2366], ["N", 0.5, 0.3333, 0.2366], ["N", 0.6667, 0.6667, 0.2366], ["N", 0.8333, 1.0, 0.2366], ["N", 0.6667, 0.1667, 0.2366], ["N", 0.8333, 0.5, 0.2366], ["N", 0.0, 0.8333, 0.2366], ["N", 1.0, 0.3333, 0.2366], ["H", 0.3333, 1.0, 0.2584], ["H", 0.1667, 0.1667, 0.2584], ["H", 0.3333, 0.5, 0.2584], ["H", 0.5, 0.8333, 0.2584], ["H", 0.6667, 0.6667, 0.2584], ["H", 0.6667, 0.1667, 0.2584], ["H", 0.8333, 0.5, 0.2584], ["H", 0.0, 0.8333, 0.2584], ["H", 1.0, 0.3333, 0.2584], ["O", 0.6594, 0.1701, 0.855], ["Zn", 0.5297, 0.2538, 0.7823], ["O", 0.2989, 0.5142, 0.6938], ["O", 0.5214, 0.9936, 0.9617], ["O", 0.2759, 0.7849, 0.8267], ["Y", 0.7638, 0.2909, 0.9316], ["O", 0.4484, 0.3925, 0.9091], ["Y", 0.979, 0.1633, 0.9274], ["O", 0.3208, 0.2696, 0.6998], ["O", 0.3011, 0.5448, 0.8998], ["Y", 0.8176, 0.2991, 0.7663], ["O", 0.7566, 0.4546, 0.8805], ["O", 0.853, 0.6745, 0.9597], ["O", 0.0546, 0.853, 0.7119], ["Y", 0.0632, 0.6957, 0.8157], ["Y", 0.3198, 0.6667, 0.7312], ["Y", 0.2887, 0.3755, 0.8702], ["O", 0.1094, 0.6551, 0.9106], ["O", 0.78, 0.9901, 0.9124], ["Y", 0.5275, 0.0326, 0.725], ["O", 0.9609, 0.3431, 0.909], ["O", 0.1543, 0.2782, 0.8315], ["Zn", 0.0067, 0.1833, 0.6534], ["Zn", 0.0209, 0.6818, 0.9451], ["Zn", 0.7068, 0.6999, 0.7236], ["O", 0.3258, 0.1684, 0.6428], ["Y", 0.9639, 0.6229, 0.7256], ["Zn", 0.9738, 0.1517, 0.8158], ["Y", 0.4909, 0.6186, 0.9283], ["O", 0.7502, 0.8428, 0.6927], ["Zn", 0.1852, 0.5058, 0.6608], ["O", 0.8202, 0.1656, 0.9598], ["Zn", 0.8037, 0.6566, 0.8739], ["O", 0.5945, 0.5451, 0.6937], ["Y", 0.1759, 0.328, 0.7216], ["O", 0.0139, 0.4951, 0.6438], ["O", 0.965, 0.8252, 0.8941], ["O", 0.1653, 0.6745, 0.7019], ["Zn", 0.6682, 0.9725, 0.946], ["O", 0.8292, 0.6775, 0.6404], ["O", 0.9272, 0.4006, 0.728], ["O", 0.182, 0.3417, 0.6404], ["O", 0.0341, 0.0379, 0.795], ["O", 0.8357, 0.1749, 0.6399], ["Zn", 0.4826, 0.7272, 0.8302], ["O", 0.9806, 0.7234, 0.7732], ["Zn", 0.8331, 0.8418, 0.6569], ["Zn", 0.5326, 0.3613, 0.9438], ["Y", 0.1738, 0.0391, 0.6859], ["O", 0.3421, 0.6759, 0.6424], ["Zn", 0.6644, 0.01, 0.6563], ["O", 0.031, 0.5551, 0.8531], ["Zn", 0.5416, 0.3032, 0.8821], ["O", 0.7124, 0.3888, 0.7986], ["Y", 0.8422, 0.0429, 0.7152], ["O", 0.2345, 0.4705, 0.7628], ["O", 0.1557, 0.1827, 0.9008], ["O", 0.1454, 0.8284, 0.6434], ["O", 0.8103, 0.8614, 0.7517], ["O", 0.3426, 0.6537, 0.9587], ["O", 0.5776, 0.6586, 0.7998], ["O", 0.603, 0.2425, 0.7433], ["Y", 0.5308, 0.3824, 0.7263], ["Y", 0.7421, 0.6025, 0.7888], ["O", 0.6727, 0.6983, 0.8969], ["O", 0.0065, 0.0098, 0.6447], ["Zn", 0.4851, 0.1551, 0.6583], ["O", 0.5606, 0.9049, 0.8101], ["O", 0.0044, 0.4788, 0.798], ["O", 0.6705, 0.348, 0.9636], ["O", 0.8523, 0.6858, 0.8313], ["Y", 0.8424, 0.822, 0.9316], ["Zn", 0.9306, 0.8919, 0.8291], ["Zn", 0.3497, 0.3469, 0.6606], ["O", 0.4197, 0.8586, 0.7575], ["Zn", 0.7014, 0.0479, 0.8327], ["O", 0.3487, 0.1728, 0.9585], ["O", 0.4845, 0.4867, 0.9626], ["O", 0.1807, 0.8465, 0.9608], ["Zn", 0.2777, 0.2726, 0.9352], ["O", 0.8503, 0.5323, 0.6856], ["O", 0.7248, 0.068, 0.75], ["Y", 0.0256, 0.9289, 0.7551], ["O", 0.4346, 0.3559, 0.769], ["O", 0.84, 0.2046, 0.8082], ["O", 0.1267, 0.9445, 0.8374], ["Zn", 0.9879, 0.6581, 0.6584], ["O", 0.3144, 0.554, 0.839], ["O", 0.1566, 0.3242, 0.9574], ["Y", 0.6206, 0.8495, 0.7703], ["O", 0.7374, 0.5557, 0.743], ["Y", 0.3654, 0.9994, 0.9375], ["Zn", 0.7001, 0.874, 0.8778], ["Zn", 0.6812, 0.5066, 0.6615], ["O", 0.9845, 0.007, 0.9575], ["O", 0.3761, 0.0773, 0.7914], ["O", 0.3729, 0.2336, 0.8565], ["Zn", 0.9528, 0.5107, 0.8905], ["O", 0.6575, 0.3243, 0.6453], ["O", 0.3159, 0.9294, 0.8914], ["O", 0.6629, 0.8429, 0.6402], ["Y", 0.5182, 0.6769, 0.6744], ["O", 0.656, 0.7999, 0.9592], ["O", 0.4692, 0.8265, 0.6985], ["Zn", 0.1684, 0.4661, 0.8081], ["O", 0.5035, 0.5058, 0.6412], ["O", 0.8255, 0.9718, 0.8447], ["O", 0.5531, 0.1745, 0.9109], ["Y", 0.1631, 0.9952, 0.881], ["O", 0.508, 0.8379, 0.8708], ["O", 0.4923, 0.9957, 0.6403], ["O", 0.376, 0.0381, 0.6921], ["O", 0.6989, 0.1133, 0.6921], ["O", 0.5164, 0.6594, 0.7407], ["O", 0.0652, 0.0998, 0.7247], ["Y", 0.2659, 0.7007, 0.8714], ["Zn", 0.4247, 0.5238, 0.7747], ["Y", 0.3114, 0.8277, 0.6703], ["O", 0.9979, 0.2498, 0.6911], ["Y", 0.8543, 0.3341, 0.6798], ["O", 0.9788, 0.4944, 0.9612], ["Zn", 0.513, 0.0255, 0.8771], ["Y", 0.2541, 0.1473, 0.8155], ["Zn", 0.3952, 0.9168, 0.7979], ["Y", 0.827, 0.3669, 0.836], ["Y", 0.1539, 0.5113, 0.9358]]}, "definitions": "The barrier for holes is the channel's valence edge less the insulator's, and that for electrons is the insulator's conduction edge less the channel's. By our own rule, the glass's valence edge passes over one filled level for every 20 anions, which in oxides usually puts it 0.2 to 0.7 eV under the highest, and with nitrogen can put it further. Its conduction edge passes over up to as many empty levels that are spread over fewer than ten atoms.", "run_times": ["r²SCAN and HSE06 on the channel's crystal (4 atoms): 11 s on 16 vCPUs (Intel Xeon).", "melt, quench and vibrations of the glass with PET-MAD, 6 runs (117 atoms): 1,657 to 2,624 s each on 4 vCPUs (AMD EPYC).", "r²SCAN relaxation of the glass in the DFT code, 6 runs (117 atoms): 136 to 1,255 s each on 16 vCPUs (AMD EPYC, Intel Xeon).", "levels of the glass in the DFT code, once with HSE06 and twice with dielectric-dependent PBE0, 6 runs (117 atoms): 314 to 1,320 s each on 16 vCPUs (AMD EPYC, Intel Xeon).", "melt and quench of the insulator on the channel with PET-MAD, 10 runs (294 atoms): 1,247 to 6,400 s each on 16 vCPUs (AMD EPYC, Intel Xeon).", "r²SCAN relaxation of the stack in the DFT code, 10 runs (384 atoms): 388 to 863 s each on 16 vCPUs (Intel Xeon)."]}